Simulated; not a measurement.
{"film": "amorphous InGaZnO₄ of low density (5.53 g/cm³)", "defect": "an oxygen vacancy", "method": "Plane-wave PAW DFT in VASP 6.6.1, with the potentials In_d, Ga_d_GW, Zn, O and H, at 450 eV, in a periodic amorphous cell of about 72 metal atoms, made self-consistent at the one k-point (¼, ¼, ¼). Each run begins with a rough one in PBEsol, which in a charged cell gives a BRMIX warning, as it starts from neutral atoms. Every run is a single point at a structure that r²SCAN relaxed in our DFT code, in a cell that a learned potential had quenched. A defect's structure is a minimum from a search about one site. It needn't be the lowest there, nor its charge the stable one. The cell has one defect for about 100 O, and a uniform background cancels any charge. Its O are matched to the perfect film's by the least movement, which also names any vacant site, and a distance from the defect is from the nearest of that site and its H. r²SCAN and LAK are meta-GGAs, and HSE06 is a screened hybrid. A quadrupole coupling, as NMR sees it, is C_Q = eQV_zz/h, where V_zz is the largest principal value in size of the electric field gradient at the nucleus, with the atoms at rest and no spin. η is that tensor's asymmetry, from 0 to 1, and near 1 the sign of C_Q means little. Q is 2.85783 for ²H, −25.58 for ¹⁷O, 772 for ¹¹⁵In, 107 for ⁷¹Ga and 122 for ⁶⁷Zn, in mb (Pyykkö, Mol. Phys. 116, 1328, 2018), the last good to 8%. The cores are frozen, so their polarisation is left out. The atoms described are any H, any hydroxyl's O, the nearest metal to any H on metal and, where electrons are trapped, the nearby metal or pair of metals whose spheres gain most s electrons in r²SCAN. Beside an H, those must also match the metals that hold the electrons in our DFT code. If that leaves no O or no metal, the most changed one is added, which is that within 4 Å whose 1s level the defect moves most, up or down. In, Ga and Zn count as bonded to O within 2.65, 2.35 and 2.5 Å, and to H within 2.45, 2.2 and 2.25, and H to O within 1.3.", "film's_making": "The film is modelled by 8 cubic, periodic and stoichiometric cells of 168 atoms, with no surface and no hydrogen of their own. A learned potential cooled each from a melt, at 10 K/ps from 1,900 to 700 K, in a swollen box that it then released, which left it less dense, with wider voids. r²SCAN relaxed the cells to zero pressure, though a cube keeps a shear stress of about 1 GPa, and aged them: it put a vacancy (neutral, and +2) or a proton at each O, or a hydride beside each metal atom, relaxed, undid that and relaxed again, and kept any form that was over 0.04 eV lower with no O–O or metal–metal bond. A wider search can still find lower ones. A sputtered or ALD film isn't made so, and its structure may differ.", "known_errors": "Against PySCF's r²SCAN with all electrons in 11 small molecules, the gradients at In, Ga and Zn were on average 10 to 12% too small with the usual potentials, and 2 to 4% with semicore ones, which free the next s and p shells. With either they were about 4% too small at O, and 3% too large at H. In four cells of amorphous InGaZnO₄, semicore potentials raised In's by 10%, Ga's by 9% and Zn's by 4%. No value here is corrected for that. In five defects' cells with the usual potentials, a cutoff of 600 eV or four k-points moved an element's in r²SCAN by under 1% on average. No larger cell was tried, and no second code has repeated a film.", "lab_check": "Against seven measured couplings of Zn, Ga and O in crystalline oxides and hydroxides, r²SCAN's median miss was 20%, which misses our bar of 15%, LAK's 20% and HSE06's 18%. r²SCAN's were 20 to 26% too small at three Ga, 43% at the one Zn, and up to 17% too large at three O. With semicore potentials, which we tried afterwards, its median miss was 18%. We found none at In or H, or in a film.", "series": "Quadrupole couplings: oxygen vacancies in amorphous InGaZnO₄ of low density (5.53 g/cm³)", "cell": {"name": "cell 3, site 84", "atoms_with_no_defect": "In24 Ga24 Zn24 O96", "side_Å": 13.13, "film's_density_g/cm³": 5.53}, "charge": "+2", "metals_about_the_vacant_site_in_the_perfect_film": "In3Ga", "atoms_within_4_Å_of_the_defect_or_described_below,_by_their_numbers_in_this_cell,_xyz_in_Å": "the vacant site: 0.00 0.00 0.00; O 144: -0.49 -1.25 -1.21; Ga 38: -1.96 -0.24 -0.63; In 1: 1.50 -1.69 -0.50; O 139: 1.70 1.21 1.17; In 15: 1.51 1.79 -1.03; In 13: 0.80 -0.34 2.49; O 79: -2.12 1.62 -0.70; O 125: 2.46 -0.11 -1.34; O 152: -1.24 -0.56 2.55; O 160: 1.38 -2.05 1.52; O 98: 0.30 1.67 -2.71; Ga 24: 0.58 2.56 1.93; O 72: 0.51 3.30 0.10; O 143: -3.43 -0.54 0.40; O 106: -2.60 -0.24 -2.48; Ga 37: -1.26 -1.33 -3.10; O 77: -1.30 2.71 2.03; O 133: 0.47 1.47 3.58; In 11: -1.76 3.52 0.10", "about_this_form": ["The film doesn't go back once this defect is undone, so its changes include a lasting rearrangement."], "nuclei": [{"nucleus": "¹⁷O of atom 144", "is": "the most changed O within 4 Å", "neighbours_(and_how_many_O_each_metal_has)": "Ga at 1.87 Å (4 O), Ga at 2.04 Å (4 O), In at 2.16 Å (4 O)", "from_the_defect_Å": 1.81, "in_the_perfect_film": "Ga at 1.86 Å (4 O), Zn at 1.93 Å (4 O), In at 2.05 Å (5 O)", "moved_from_there_Å": 1.38, "in_the_perfect_film_in_r²SCAN": {"C_Q_MHz": 4.85, "η": 0.62}, "C_Q_MHz": {"r²SCAN": 6.31, "LAK": 5.94, "HSE06": 6.54}, "η": {"r²SCAN": 0.42, "LAK": 0.45, "HSE06": 0.41}}, {"nucleus": "¹¹⁵In of atom 1", "is": "the most changed metal within 4 Å", "neighbours": "O at 2.04, 2.05, 2.05 and 2.16 Å; nearest metal Zn at 3.21 Å", "from_the_defect_Å": 2.32, "in_the_perfect_film": "O at 2.05, 2.06, 2.10, 2.11 and 2.38 Å; nearest metal Zn at 3.16 Å", "moved_from_there_Å": 0.2, "in_the_perfect_film_in_r²SCAN": {"C_Q_MHz": 152, "η": 0.67}, "C_Q_MHz": {"r²SCAN": -237, "LAK": -232, "HSE06": -250}, "η": {"r²SCAN": 0.79, "LAK": 0.79, "HSE06": 0.8}}], "other_atoms_within_4_Å": {"columns": "the atom (and its neighbours), its distance from the defect in Å, C_Q in MHz in the perfect film in r²SCAN, the same here in r²SCAN, LAK and HSE06, and η here in r²SCAN", "rows": ["Ga 38 (4 O) 2.07 -24.1 23.7 24.0 24.6 0.80", "O 139 (In3Ga) 2.39 2.14 1.09 1.13 1.02 0.29", "In 15 (5 O, was 6 O) 2.56 131 123 121 130 0.68", "In 13 (5 O, was 6 O) 2.64 225 433 427 454 0.20", "O 79 (InGa2) 2.75 4.32 5.53 5.20 5.73 0.47", "O 125 (In2Ga) 2.81 5.69 6.33 5.90 6.60 0.17", "O 152 (In3) 2.89 3.17 2.73 2.55 2.83 0.14", "O 160 (In3) 2.90 3.14 3.96 3.67 4.13 0.59", "O 98 (In2Zn) 3.20 5.22 4.81 4.47 5.04 0.58", "Ga 24 (5 O) 3.26 -10.4 11.0 11.0 11.3 0.91", "O 72 (In3Ga) 3.34 -2.58 -2.12 -1.94 -2.26 0.34", "O 143 (Ga2Zn) 3.50 6.09 6.25 5.81 6.47 0.72", "O 106 (Ga3) 3.60 5.99 4.51 4.24 4.69 0.66", "Ga 37 (4 O) 3.61 -16.9 -27.7 -27.8 -29.2 0.99", "O 77 (In3Ga) 3.63 1.43 1.60 1.50 1.68 0.70", "O 133 (In3Ga) 3.90 -2.41 -2.05 -2.00 -2.07 0.92", "In 11 (6 O) 3.94 171 133 130 139 0.76"]}, "run_times": ["r²SCAN ground state, with core levels and field gradients, in VASP, 2 runs (167 to 168 atoms): 796 to 896 s each on 16 vCPUs (AMD EPYC).", "LAK ground state, with core levels and field gradients, in VASP (167 atoms): 452 s on 16 vCPUs (Intel Xeon).", "HSE06 ground state, with core levels and field gradients, in VASP (167 atoms): 2,420 s on 16 vCPUs (Intel Xeon)."]}